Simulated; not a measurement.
{"formula": "BaCa(CO3)2", "space_group": "P321", "property": "point defect", "of": {"defect": "Cl on O's site", "site": ["O", "6g", 0.1791, 0.6539, 0.1807]}, "method": {"name": "r²SCAN supercell at one k-point, searched from several starting structures in PBEsol, relaxed in VASP, given its energies by single points in our DFT code, corrected for its size, and set against HSE06's band edges", "program": "VASP 6.6.1 for the supercells' structures, with our DFT code for their energies, our DFT code for the band edges and the permittivity, and pydefect 0.10.1 for the correction", "known_error": "Twenty donors' levels were 0.15 eV from measured ones on average, but the seven deeper than 0.1 eV were 0.4 off and the worst 1.4; formation energies were 0.5 eV off for Schottky and Frenkel pairs, nearly all in halides, and a like calculation of neutral oxygen vacancies was 0.8 eV off. All those tests but the oxygen vacancies' had VASP's energies for the supercells, and not our DFT code's. The cells weren't relaxed again in our DFT code, which would usually change the energies only slightly. A capture's relaxation and emission peak are more sensitive to that."}, "notes": ["The remaining notes are on the crystal's structure and ground state.", "The gap in r²SCAN is typically 20 to 30% too narrow, by our tests."], "caution": "Some of these results are doubtful; see the notes after them.", "structure": {"cell": {"a": 8.69, "c": 6.125}, "sites": [["Ba", "3e", 0.3122, 0, 0], ["Ca", "3f", 0.6387, 0, 0.5], ["C", "2c", 0, 0, 0.2656], ["C", "2d", "1/3", "2/3", 0.1833], ["C", "2d", "1/3", "2/3", 0.6439], ["O", "6g", 0.0051, 0.8547, 0.2593], ["O", "6g", 0.1791, 0.6539, 0.1807], ["O", "6g", 0.1902, 0.5139, 0.6401]], "relaxed_in": "r²SCAN", "starting_structure": "a measured one from the Crystallography Open Database"}, "values": {"host_band_gap_eV": 6.1, "stable_charges": [1, -1], "transition_levels": [{"charges": "+1/-1", "above_valence_band_eV": 3.2, "below_conduction_band_eV": 2.9}], "formation_energy_with_fermi_level_at_valence_band_top_eV": {"+1": -0.12, "0": 3.23, "-1": 6.28}, "formation_energy_with_fermi_level_in_mid_gap_eV": 2.93, "growth_for_these_energies": {"favours_the_defect": "most", "chemical_potentials_from_elements_at_0_K_eV": {"Cl": -1.4, "O": -2.05}, "in_equilibrium_with": ["elemental C", "solid BaCO₃ from the Materials Project", "solid CO₂ from the Materials Project", "solid Ba₃(CO₃)Cl₄ from the Materials Project"]}, "capture_of_a_carrier": {"charge_before": 0, "captures": "electron", "zero_phonon_line_eV": 3.05, "relaxation_energy_eV": null, "mean_phonon_energy_meV": null, "huang_rhys_factor": null, "classical_barrier_to_nonradiative_capture_eV": null, "emission_peak_if_radiative_eV": null, "emission_width_at_300_K_eV": null}}, "ground_state": {"method": "r²SCAN", "program": "our DFT code", "energy_above_hull_meV_per_atom": 0, "magnetic_order": "none"}, "notes_on_the_results": {"notes": ["Charges from +1 to −1 were calculated, in a supercell of 90 atoms whose images lie 10.6 Å apart. There, at one mean-value k-point, away from Γ, VASP relaxed 13 defect structures with PBEsol, and then, with r²SCAN, the best at each charge that the defect held. A relaxation stops, often at its first step in the second functional, once it is predicted to gain under 4 meV more in the first or 8 meV in the second, and that gain is counted. One that runs out of steps may have up to 50 meV left. The size correction (after Kumagai and Oba) uses a static permittivity of 7.0 to 7.9 by axis. Of three sites it is on the one that is lowest at a charge of +1, by 0.02 and 0.30 eV in PBEsol. Its other charges were started only there, and on another site its levels may differ.", "Aligned by the mean electrostatic potential, HSE06's valence-band top lies 0.88 eV below r²SCAN's, and its conduction-band bottom 0.47 eV above r²SCAN's, whose gap is 4.75 eV with the supercell's settings. Unless it is said below, a deep level stays put while those edges move, so its depth changes by that edge's shift.", "The formation energies and levels are from single points in our DFT code with r²SCAN, at the same k-point, on the structures that VASP relaxed: the perfect cell's and the defect's at charges of +1, 0 and −1. The elements' energies are our DFT code's too, as the chemical potentials are. The structures, the spins, the orbitals that decide which states count and the relaxation that follows a capture are VASP's. So are r²SCAN's own gap and band edges above, and the energy by which the perfect crystal traps a carrier, which therefore compares only roughly with the energies here.", "The level (+1/−1) takes more than one electron at once (negative U), and there the charge 0 lies 0.15 eV higher.", "At a charge of +1, it has 1 C at 1.86 Å, where O had 1 C at 1.29 Å, and lies 0.6 Å off the site. At a charge of −1, it has 1 Ca at 2.68 Å, 6 O at 2.77 to 3.16 Å, 3 Ba at 2.84 to 3.37 Å and 1 C at 2.85 Å, where O had 1 C at 1.29 Å, 4 O at 2.23 to 3.25 Å, 1 Ca at 2.46 Å and 2 Ba at 2.80 to 2.85 Å, and lies 1.1 Å off the site, and 2 C atoms have moved 0.6 to 0.8 Å off their sites.", "At a charge of 0 the defect can capture an electron from the conduction-band bottom, which frees 3.05 eV. The energy that the atoms then give to phonons is uncertain, since before they move the captured carrier may lie partly in a band, so it isn't given, and nor is what follows from it. Any error in HSE06's gap passes into these energies. This capture is at the level (0/−1), 3.04 eV above the valence-band top and 3.05 eV below the conduction-band bottom. That isn't among the levels above, since the state at a charge of 0 misses being stable by 0.15 eV where it comes nearest. In that state, with one unpaired electron and 52% of the atoms' spin on one C, it has 1 C at 2.58 Å, 1 Ca at 2.69 Å, 5 O at 2.77 to 3.14 Å and 3 Ba at 2.88 to 3.50 Å, where O had 1 C at 1.29 Å, 3 O at 2.23 to 2.86 Å, 1 Ca at 2.46 Å and 2 Ba at 2.80 to 2.85 Å, and lies 1.0 Å off the site. The electron is taken from its band's edge, though by this method it first traps itself in this crystal, by 1.24 eV, which would lower the zero-phonon line by as much.", "Cl₂ and O₂ are taken as no richer than at 1000 K and 1 bar, and all else is at 0 K. With the Fermi level less than 0.12 eV above the valence-band top its energy is below zero, so it would form until it had pushed the Fermi level back. The supercell's shape and volume were held, and the strain around this Cl reaches its images, so the formation energies may be too high or too low.", "Only the nearest neighbours are listed, so longer bonds may be left out. HSE06 often makes so wide a gap too narrow, by a few tenths of an eV or, in the widest, by over 2 eV, so levels may lie further from one edge or both than is given, and one just inside the true gap may be missed. The edges' error also passes into the formation energies of charged states, and of those with a shallow or localised carrier.", "Another form of this crystal is 3 meV per atom lower, so this one may be unstable to a distortion that this supercell can't hold."]}, "run_times": {"this_property": ["Our DFT code, r²SCAN single point (30 atoms, 36 k-points): 22 s on 4 vCPUs (AMD EPYC).", "Our DFT code, HSE06 single point (30 atoms, 18 k-points): 71 s on 16 vCPUs (AMD EPYC).", "Our DFT code, r²SCAN single point with band energies (30 atoms, 60 k-points, bands at 4 k-points): 23 s on 4 vCPUs (AMD EPYC).", "Our DFT code, r²SCAN DFPT Γ-point phonons, permittivity and Born charges with their ground state (30 atoms, 36 k-points, further k-points of its own for the field's response): 93 s on 16 vCPUs (AMD EPYC).", "pydefect, finite-size charge corrections, 14 runs: 2 to 4 s each on 4 vCPUs, summing to 30 s.", "Our DFT code, r²SCAN single point, 4 runs (90 atoms, 1 k-point): from 32 s to 69 s (spin-polarised) on 4 vCPUs (Intel Xeon), summing to 3.1 min.", "Its runs, timed or not, include those on the perfect crystal, and any on an element, but not those behind its hull of competing phases."]}}